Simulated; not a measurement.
{"formula": "BaB2S4", "space_group": "R-3c", "property": "spin–orbit splittings at the band edges", "method": {"name": "r²SCAN with spin–orbit coupling", "program": "dft", "known_error": "In our tests on 11 semiconductors with no atom heavier than tellurium, r²SCAN's split-off energies were typically 5% under the measured ones (in Carrier and Wei, arXiv:cond-mat/0403409), while its gaps are usually too narrow, and its spin splittings have had only one test against measurement (Sakano et al., arXiv:1205.3005)."}, "notes": ["The bands, and so the gap, were made self-consistent with spin–orbit coupling, with no atom moved.", "The crystal has an inversion, which with time reversal keeps every level twofold, so no band's spins are split.", "Coordinates of k are in the reciprocal axes of the conventional cell.", "The remaining notes are on the crystal's structure and ground state.", "The gap in r²SCAN+rVV10 is typically 20 to 30% too narrow, by our tests."], "caution": "The crystal's structure or ground state is in some doubt; see the notes after the results.", "values": {"r²SCAN_gap_without_the_coupling_eV": 3.22, "r²SCAN_gap_with_the_coupling_eV": 3.21, "valence_top_at": "near k = (0.33, 0.33, 0.5)", "conduction_bottom_at": "Γ", "valence_spin_splitting_meV": 0, "valence_spin_splitting_coefficient_α_eV_Å": 0, "conduction_spin_splitting_meV": 0, "conduction_spin_splitting_coefficient_α_eV_Å": 0}, "structure": {"cell": {"a": 8.822, "c": 44.863}, "sites": [["Ba", "6a", 0, 0, 0.25], ["Ba", "12c", 0, 0, 0.1506], ["B", "36f", 0.0314, 0.2129, 0.4597], ["S", "36f", 0.0332, 0.2269, 0.5422], ["S", "36f", 0.0374, 0.2796, 0.7971]], "relaxed_in": "r²SCAN+rVV10", "starting_structure": "a calculated one from the Open Quantum Materials Database"}, "ground_state": {"method": "r²SCAN+rVV10", "program": "dft", "energy_above_hull_meV_per_atom": 32, "magnetic_order": "none"}, "notes_on_the_results": {"notes": ["Without the coupling, neither edge is a threefold level that lies clear of the other bands, so no split-off energy is given.", "The remaining notes are on the crystal's structure and ground state.", "The crystal lies 32 meV per atom above another structure of this formula, a measured one (COD 1510637) in space group Cc."]}, "run_times": {"this_property": ["r²SCAN single point (42 atoms, 16 k-points): 14 s on 4 vCPUs (AMD EPYC).", "r²SCAN single point (42 atoms, 49 k-points): 11 s on 16 vCPUs (AMD EPYC).", "r²SCAN single point with band energies, 2 runs (42 atoms, 16 k-points): 16 s (bands at 15 k-points) and 18 s (bands at 21 k-points) on 16 vCPUs (AMD EPYC).", "r²SCAN+SOC single point with band energies (42 atoms, 16 k-points, with a search for the band edges over many further k-points): 19 s on 16 vCPUs (AMD EPYC).", "Together these used 18 vCPU-minutes."]}}